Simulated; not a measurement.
{"formula": "LaPd4GaAl2", "space_group": "R-3m", "property": "orbital make-up of the electronic states", "method": {"name": "r²SCAN, with Löwdin's projections of the states", "program": "our DFT code", "known_error": "In our tests on 61 crystals, our DFT code and VASP agreed within 0.05 eV on a centre and 1 point on a share nine times in ten, but another choice of orbitals often changes a share by 10 to 60% of itself, and typically moves a centre by 0.1 eV, or by 0.3 for an early metal's d and 0.7 for a metal's p."}, "notes": ["Our DFT code projects the states on free atoms' orbitals, made orthogonal by Löwdin's method, and our own script averages over energy, so counts and shares are approximate.", "A shell's centre is the mean energy of the middle 80% of its filled states, over all its element's atoms, and its marks are the means around their 10% and 90% points. Its count includes its share of the bonds, so a formally empty shell has one too.", "Energies are from the Fermi level, and states are counted down to −12 eV, or −17 for La 5d, Ga 4s, Ga 4p and Al 3p. A shell may have gaps between its marks, so its centre is a mean and needn't be a level. Weight in a distant band can pull a mark far out, and the centre too.", "Densities of states are of both spins, and are converged to about 5%, except beside narrow peaks and in dips. Those at the Fermi level are averaged over about 0.1 eV, so beside a steep edge they take in its tail.", "The rest of the states lies in shells that aren't named, such as most elements' outer s, or in no orbital, as between the atoms. Most metals' empty p shells aren't projected on, so their neighbours' counts and shares take in part of that weight.", "The d shell of La is wide enough to take in part of the neighbours' states, so its weight in the filled states and at the Fermi level can be too high.", "The f shell of La is empty in the free atom, so its count is mixed in from other states, and its weight in the filled states and at the Fermi level depends much on the projection."], "structure": {"cell": {"a": 4.282, "c": 26.892}, "sites": [["La", "3a", 0, 0, 0], ["Pd", "6c", 0, 0, 0.1357], ["Pd", "6c", 0, 0, 0.4066], ["Ga", "3b", 0, 0, 0.5], ["Al", "6c", 0, 0, 0.2367]], "relaxed_in": "r²SCAN", "starting_structure": "a calculated one from the Alexandria database"}, "values": {"filled_shells": {"La 5d": {"electrons_per_atom": 2.0, "centre_eV": -2.0, "lower_mark_eV": -5.1, "upper_mark_eV": -0.3}, "La 4f": {"electrons_per_atom": 0.2, "centre_eV": -1.89, "lower_mark_eV": -4.3, "upper_mark_eV": -0.2}, "Pd 4d": {"electrons_per_atom": 9.3, "centre_eV": -3.76, "lower_mark_eV": -5.4, "upper_mark_eV": -2.4}, "Ga 4s": {"electrons_per_atom": 1.1, "centre_eV": -7.68, "lower_mark_eV": -9.9, "upper_mark_eV": -1.5}, "Ga 4p": {"electrons_per_atom": 2.2, "centre_eV": -4.61, "lower_mark_eV": -7.5, "upper_mark_eV": -0.8}, "Al 3p": {"electrons_per_atom": 2.1, "centre_eV": -3.27, "lower_mark_eV": -6.9, "upper_mark_eV": -0.5}}, "states_at_the_fermi_level_per_eV_per_atom": 0.45, "mean_states_per_eV_per_atom_in_ranges_from_the_fermi_level": {"−1.5 to 0 eV": 0.41, "−0.3 to 0 eV": 0.41, "0 to 0.3 eV": 0.5, "0 to 1.5 eV": 0.45}, "shares_at_the_fermi_level_percent": {"Al 3p": 24, "Pd 4d": 22, "La 5d": 22, "Ga 4p": 9, "La 4f": 2, "Ga 4s": 2, "the rest": 19}, "states_at_the_fermi_level_per_eV_per_atom_of_its_element": {"La 5d": 0.79, "La 4f": 0.076, "Pd 4d": 0.2, "Ga 4s": 0.069, "Ga 4p": 0.33, "Al 3p": 0.43}}, "ground_state": {"method": "r²SCAN", "program": "our DFT code", "energy_above_hull_meV_per_atom": 98, "magnetic_order": "none"}, "notes_on_the_results": {"notes": ["Within 1.5 eV of the Fermi level the density of states, per eV and atom and averaged over about 0.1 eV, is highest (0.52) at +0.15 eV. Within 1.5 eV of the Fermi level it is lowest (0.28) at the lower end of that range."]}, "run_times": {"this_property": ["Our DFT code, r²SCAN single point with density of states (8 atoms, 10×10×10 k-mesh, 18×18×18 k-mesh for the density of states): 54 s on 16 vCPUs (Intel Xeon)."]}}